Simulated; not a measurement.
{"title": "The resistivity that dilute B adds to Ta", "method": "Plane-wave PAW DFT in our DFT code, at 570 eV with a Fermi–Dirac smearing of 0.1 eV. In a small cell of 64 sites, r²SCAN relaxed each defect from one or more shaken starts with no symmetry, and the lowest end was searched for lower electronic and magnetic states in each functional but LAK, which is run without spin, and only where r²SCAN finds no moment. A moment that gains under 0.01 eV is dropped. That form, and up to two within 0.2 eV of it, were then relaxed with their symmetry held in a large cell of 216 sites at the crystal's own lattice, which chose between them. The resistivity is that of a lone defect in the infinite metal, to all orders in the large cell's self-consistent potential (on 3×3×3 k-points), and is averaged over its equivalent sites and orientations. One at.% is one defect for each 100 of the crystal's atoms. PBEsol, RPBE and LAK take the same structure, scaled to their own volume of the crystal. It's the cold, dilute limit, with no phonons, clusters or Kondo effect, and with no spin–orbit coupling unless that is named.", "our tests": "In our r²SCAN tests on about ten symmetric defects in six good metals, a denser mesh or a smearing of 0.04 eV changed the resistivity by at most 2%, and a cell of half the size by at most 4% (or 5% for one very weak scatterer). On 28 impurities' places, about twice as many fresh starts of the same kinds found nothing lower by more than about 0.01 eV, but other kinds of start often did. The functionals' spread is no bound on the error. Every guest between the sites also had a separate search, which began with it in a host atom's place. That found a lower form for about one in twelve, all in compounds, and their records give that form or tell of it. About half of all the guests between the sites also had a wider search in VASP, which led to a form lower than ours for about 4% of them, so some of the rest probably have one too. Where H, B, C, N, O, F, P, S, Cl or Ar stands for a host atom, it was also searched from farther off that site. That found a lower form or pair at about one site in five, as their records say. Other guests had that search only in a few roomy hosts. About 600 of the searched sites also had a wider search in VASP, which led to a still lower form or pair at about 4% of them, so some of the rest probably have one too.", "lab check": "This method passed its lab check on elemental metals. The main method differed from the measured residual resistivities of 67 solutes and vacancies, in 12 elemental metals, by 30% on average, where our limit for passing is 35%. The 6 vacancies were off by a factor of 1.6 on average (5 too high), and the 12 solutes in cobalt by a factor of 1.6 on average (11 too low). The worst was a magnetic solute, too low by a factor of 4.9 in r²SCAN, but within a quarter in three other functionals. The main method differed from 6 less certain values, among them Ru's only two, by a factor of 2.3 on average. We found no measurement for Rh, Ir or a compound.", "host": {"formula": "Ta", "structure": "bcc", "space group": "Im-3m (229)", "a, b and c in r²SCAN, Å": [3.305, 3.305, 3.305]}, "defects": [{"defect": "B between the sites", "the added resistivity in the dilute limit, in µΩ·cm per at.%, as a mean over directions": {"r²SCAN": 5.95, "PBEsol": 5.51, "RPBE": 5.81, "LAK": 6.63}, "the methods' range, as % of their mean": 19, "that resistivity from the small cell, in r²SCAN": {"relaxed": 6.47, "relaxed, with spin–orbit coupling": 6.7}, "the relaxed defect, in r²SCAN": {"nearest atoms' distances from it, Å (and those of their sites in the perfect crystal)": ["2 Ta at 2.10 (1.65)", "4 Ta at 2.27 (2.34)"], "largest move of a host atom, Å": 0.45, "swelling of the crystal at a fixed number of sites, Å³, from the stress": 10.5, "Bader charge, e": -1.79}, "search": {"starts": 4, "of which ended in this form": 4}}, {"defect": "B on the Ta site", "the added resistivity in the dilute limit, in µΩ·cm per at.%, as a mean over directions": {"r²SCAN": 5.99, "PBEsol": 5.64, "RPBE": 5.96, "LAK": 6.67}, "the methods' range, as % of their mean": 17, "that resistivity from the small cell, in r²SCAN": {"relaxed": 6.15, "with the host's atoms left on their sites": 5.53, "relaxed, with spin–orbit coupling": 6.24}, "the relaxed defect, in r²SCAN": {"nearest atoms' distances from it, Å (and those of their sites in the perfect crystal)": ["4 Ta at 2.51 (2.56)", "1 Ta at 2.65 (2.69)", "4 Ta at 3.10 (3.26)"], "largest move of a host atom, Å": 0.16, "distance from the site's middle, Å": 0.61, "swelling of the crystal at a fixed number of sites, Å³, from the stress": -8.5, "Bader charge, e": -1.24}, "search": {"starts": 4, "of which ended in this form": 4}}], "where it sits": {"about": "Each place's energy over the lowest one's, in eV, with any host atom that it replaces returned to the crystal. Vibrations are left out, and this doesn't say how much dissolves.", "between the sites": {"r²SCAN": 0.0, "PBEsol": 0.0, "RPBE": 0.0}, "on the Ta site": {"r²SCAN": 1.93, "PBEsol": 1.72, "RPBE": 1.89}}, "series": ["The resistivity of B between the sites in conductors for wiring", "The resistivity of foreign atoms between the sites of Ta", "The resistivity of B in place of an atom in conductors for wiring", "The resistivity of foreign atoms on the Ta site of Ta"], "structures, in r²SCAN": {"crystal": {"primitive vectors, Å": [[-1.6527, 1.6527, 1.6527], [1.6527, -1.6527, 1.6527], [1.6527, 1.6527, -1.6527]], "atoms, Å": ["Ta 0 0 0"], "supercell, in primitive vectors": [[6, 0, 0], [0, 6, 0], [0, 0, 6]]}, "B between the sites": {"place in the crystal, Å": [1.653, 1.653, 0.0], "nearest atoms, from there": ["B 0 0 0", "Ta 0 0 -2.102", "Ta 0 0 2.102", "Ta -1.603 -1.603 0", "Ta 1.603 -1.603 0", "Ta -1.603 1.603 0", "Ta 1.603 1.603 0", "Ta 0 -3.292 1.683", "Ta 3.292 0 -1.683", "Ta -3.292 0 -1.683", "Ta -3.292 0 1.683", "Ta 0 3.292 -1.683", "Ta 3.292 0 1.683", "Ta 0 3.292 1.683", "Ta 0 -3.292 -1.683", "Ta 1.709 1.709 -3.403", "Ta -1.709 1.709 -3.403", "Ta -1.709 -1.709 3.403", "Ta 1.709 -1.709 3.403", "Ta -1.709 1.709 3.403", "Ta 1.709 1.709 3.403", "Ta 1.709 -1.709 -3.403", "Ta -1.709 -1.709 -3.403"]}, "B on the Ta site": {"place in the crystal, Å": [0.0, 0.0, 0.0], "nearest atoms, from there": ["B 0 0.613 0", "Ta -1.556 -1.575 1.556", "Ta 1.556 -1.575 1.556", "Ta 1.556 -1.575 -1.556", "Ta -1.556 -1.575 -1.556", "Ta 1.624 1.619 -1.624", "Ta -1.624 1.619 -1.624", "Ta -1.624 1.619 1.624", "Ta 1.624 1.619 1.624", "Ta 0 3.261 0", "Ta 3.333 0.026 0", "Ta -3.333 0.026 0", "Ta 0 0.026 3.333", "Ta 0 0.026 -3.333", "Ta 0 -3.406 0", "Ta 0 -3.28 3.269", "Ta 0 -3.28 -3.269", "Ta 3.269 -3.28 0", "Ta -3.269 -3.28 0", "Ta -3.288 0.003 3.288", "Ta 3.288 0.003 3.288", "Ta 3.288 0.003 -3.288", "Ta -3.288 0.003 -3.288", "Ta 0 3.292 -3.3", "Ta 3.3 3.292 0", "Ta -3.3 3.292 0", "Ta 0 3.292 3.3"]}}, "run_times": ["r²SCAN relaxation of the perfect crystal in our DFT code (1 atoms): 8 s on 8 vCPUs (AMD EPYC).", "r²SCAN relaxations from several starts, without symmetry, in our DFT code, 2 runs (64 to 65 atoms): 2,040 to 2,111 s each on 16 vCPUs (AMD EPYC).", "r²SCAN search for lower electronic states in our DFT code, in which at least one calculation stopped for want of memory, 2 runs: 1,093 to 1,764 s each on 16 vCPUs (Intel Xeon, Intel Xeon 6975P-C).", "r²SCAN search for lower electronic states in our DFT code, 2 runs (64 to 65 atoms): 36 to 77 s each on one H100.", "PBEsol stresses of the perfect crystal, for its volume, in our DFT code (1 atoms): 8 s on 8 vCPUs (AMD EPYC).", "PBEsol search for lower electronic states in our DFT code, in which at least one calculation stopped for want of memory: 1,593 s on 16 vCPUs (Intel Xeon).", "PBEsol search for lower electronic states in our DFT code (65 atoms): 38 s on one H100.", "RPBE stresses of the perfect crystal, for its volume, in our DFT code (1 atoms): 8 s on 8 vCPUs (AMD EPYC).", "RPBE search for lower electronic states in our DFT code, in which at least one calculation stopped for want of memory: 894 s on 16 vCPUs (AMD EPYC).", "RPBE search for lower electronic states in our DFT code (65 atoms): 45 s on one H100.", "r²SCAN relaxation in our DFT code, in which at least one calculation stopped for want of memory, 2 runs: 276 to 1,700 s each on 16 vCPUs (AMD EPYC, Intel Xeon).", "r²SCAN relaxation in our DFT code, 2 runs (216 to 217 atoms): 24 to 40 s each on one H100.", "r²SCAN residual resistivity in our DFT code, in which at least one calculation stopped for want of memory, 2 runs: 225 to 936 s each on 16 vCPUs (AMD EPYC, Intel Xeon 6975P-C).", "r²SCAN residual resistivity in our DFT code, 2 runs (216 to 217 atoms): 36 to 43 s each on one H100.", "PBEsol residual resistivity in our DFT code, in which at least one calculation stopped for want of memory, 2 runs: 232 to 672 s each on 16 vCPUs (AMD EPYC).", "PBEsol residual resistivity in our DFT code, 2 runs (216 to 217 atoms): 31 to 33 s each on one H100.", "RPBE residual resistivity in our DFT code, in which at least one calculation stopped for want of memory, 2 runs: 465 to 520 s each on 16 vCPUs (Intel Xeon, Intel Xeon Platinum 8259CL).", "RPBE residual resistivity in our DFT code, 2 runs (216 to 217 atoms): 30 to 32 s each on one H100.", "LAK stresses of the perfect crystal, for its volume, in our DFT code (1 atoms): 8 s on 8 vCPUs (AMD EPYC).", "LAK residual resistivity in our DFT code, in which at least one calculation stopped for want of memory, 2 runs: 195 to 503 s each on 16 vCPUs (Intel Xeon 6975P-C).", "LAK residual resistivity in our DFT code, 2 runs (216 to 217 atoms): 37 to 39 s each on one H100.", "r²SCAN residual resistivity in our DFT code, 3 runs (64 to 65 atoms): 126 to 167 s each on 16 vCPUs (AMD EPYC, AMD EPYC 9R45).", "r²SCAN+SOC residual resistivity in our DFT code, in which at least one calculation stopped for want of memory, 2 runs: 200 to 351 s each on 16 vCPUs (Intel Xeon 6975P-C).", "r²SCAN+SOC residual resistivity in our DFT code, 2 runs (64 to 65 atoms): 36 to 43 s each on one H100.", "r²SCAN single point on the perfect supercell in our DFT code, 2 runs (64 to 216 atoms): 75 to 133 s each on 16 vCPUs (AMD EPYC, Intel Xeon).", "PBEsol single point on the perfect supercell in our DFT code (216 atoms): 105 s on 16 vCPUs (AMD EPYC).", "RPBE single point on the perfect supercell in our DFT code (216 atoms): 124 s on 16 vCPUs (AMD EPYC).", "r²SCAN stresses of the perfect crystal, for its volume, in our DFT code (1 atoms): 9 s on 8 vCPUs (AMD EPYC).", "PBEsol search for lower electronic states in our DFT code (64 atoms): 676 s on 16 vCPUs (Intel Xeon 6975P-C).", "RPBE search for lower electronic states in our DFT code (64 atoms): 630 s on 16 vCPUs (Intel Xeon)."]}